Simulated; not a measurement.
{"formula": "La3YS4", "space_group": "Cmmm", "property": "plasma frequency and Fermi velocity", "method": {"name": "r²SCAN", "program": "The DFT code and BoltzTraP2 26.3.1", "known_error": "In our tests on 28 metals, its plasma frequencies missed the measured ones by 13% in the median and were mostly too high, most of all in the magnets Fe and FeSn, at 1.7 and 2.6 times the measured."}, "notes": ["BoltzTraP2 interpolated the bands from 3372 irreducible k-points. The sums over the Fermi surface are at 300 K, without spin–orbit coupling. The plasma frequency is Drude's, unscreened. All electrons are taken to have one mean free path λ, which isn't calculated. Correlations that make electrons heavier are left out."], "structure": {"cell": {"a": 8.224, "b": 11.607, "c": 4.093}, "sites": [["La", "2a", 0, 0, 0], ["La", "4f", 0.25, 0.25, 0.5], ["Y", "2b", 0.5, 0, 0], ["S", "4h", 0.2655, 0, 0.5], ["S", "4i", 0, 0.258, 0]], "relaxed_in": "r²SCAN", "starting_structure": "a calculated one from the Alexandria database"}, "values": {"plasma_frequency_eV": 5.19, "rms_fermi_velocity_1e5_m_per_s": 6.6, "resistivity_times_mean_free_path_1e-16_ohm_m2": 13.0, "lowest_plasma_frequency_eV": 5.17, "highest_plasma_frequency_eV": 5.24, "resistivity_times_mean_free_path_along_best_axis_1e-16_ohm_m2": 12.8, "resistivity_times_mean_free_path_along_worst_axis_1e-16_ohm_m2": 13.2}, "ground_state": {"method": "r²SCAN", "program": "dft", "energy_above_hull_meV_per_atom": 11, "magnetic_order": "none"}, "notes_on_the_results": {"notes": ["The plasma frequency is 5.24 eV along b, 5.18 along c and 5.17 along a, with a root mean square of 5.19. On their own k-mesh, these sums have 0.58 states per eV and atom at the Fermi level.", "The resistivity times λ is 12.8 × 10⁻¹⁶ Ω m² along b, 12.9 along a and 13.2 along c, with a harmonic mean of 13.0."]}, "run_times": {"this_property": ["r²SCAN single point with band energies (8 atoms, 240 k-points, bands at 74 k-points): 17 s on 4 vCPUs (AMD EPYC).", "r²SCAN single point with band energies, 9 runs (8 atoms, 240 k-points): from 11 s (bands at 185 k-points) to 42 s (bands at 1,686 k-points) on 16 vCPUs (AMD EPYC), summing to 3.2 min.", "BoltzTraP2, band interpolation and Boltzmann transport, 4 runs (8 atoms, 5 bands): from 7 s (74 irreducible k-points) to 17 s (1,233 irreducible k-points) on 4 vCPUs (AMD EPYC), summing to 40 s.", "BoltzTraP2, band interpolation and Boltzmann transport (8 atoms, 5 bands, 3,372 irreducible k-points): 48 s on 32 vCPUs (AMD EPYC).", "Together these used 81 vCPU-minutes."]}}